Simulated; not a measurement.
{"formula": "Cd4TeSe3", "space_group": "P-43m", "property": "large polarons", "method": {"name": "r²SCAN+rVV10, by Fröhlich's model and Feynman's solution of it, from the band masses, the Born charges and the vibrations at Γ, with the response to a field in r²SCAN", "program": "dft", "known_error": "In our tests on six simple semiconductors and halides, the electrons' coupling lay within 20% of the value that follows from measurements in five (listed by Devreese, arXiv:cond-mat/0004497) and was half of it in CuCl (whose measured phonon we took from memory), and holes, edges of d or f bands and compounds of Pb, Bi or Po weren't tested."}, "notes": ["Spin–orbit coupling is left out. Where the edge is made of the p, d or f levels of Te or Se, it can change a mass severalfold, and the other values change with the mass.", "Masses are in electron masses, at the polar phonons' energy from each band edge, and α is the Fröhlich coupling. The model leaves out short-range forces, which can trap a carrier whatever its α.", "The remaining notes are on the crystal's structure and ground state.", "Without spin–orbit coupling, a narrow gap in r²SCAN+rVV10 of a compound of Sb, Te, Hg or Tl can be too wide as well as too narrow.", "With spin–orbit coupling a gap in r²SCAN+rVV10 is usually too narrow, so it needn't be nearer the real one than the gap without."], "caution": "Some of these results are doubtful; see the notes after them.", "values": {"electron_frohlich_coupling": 0.336, "electron_polaron_binding_meV": 8.2, "electron_polaron_mass_m_e": 0.094, "hole_frohlich_coupling": 0.892, "hole_polaron_binding_meV": 22, "hole_polaron_mass_m_e": 0.88, "mean_longitudinal_polar_phonon_meV": 24}, "structure": {"cell": {"a": 6.206}, "sites": [["Cd", "4e", 0.2589, 0.2589, 0.2589], ["Te", "1a", 0, 0, 0], ["Se", "3c", 0, 0.5, 0.5]], "relaxed_in": "r²SCAN+rVV10", "starting_structure": "an ordered model of a disordered alloy, made by putting other elements into a structure from the Materials Project or the Crystallography Open Database and relaxing it with the learned potential PET-OMat"}, "ground_state": {"method": "r²SCAN+rVV10", "program": "dft", "energy_above_hull_meV_per_atom": 11, "magnetic_order": "none"}, "notes_on_the_results": {"notes": ["ε∞ is 6.86 and ε₀ is 10.2, and 1/ε∞ − 1/ε₀, as a mean over directions, is 0.0475. The longitudinal polar modes that screen most lie at about 25 meV.", "Electrons, at Γ: the conductivity mass is 0.089, and α uses ⟨√m⟩² = 0.089. Summed over the polar modes, α is 0.34, and with a mean phonon of 24 meV the length √(ħ/2mω) is 42.0 Å. The polaron is bound by 8.2 meV, and its mass is 0.094.", "Holes, at Γ: the conductivity mass is 0.74, and α uses ⟨√m⟩² = 0.63, over 3 bands. Summed over the polar modes, α is 0.89, and with a mean phonon of 24 meV the length √(ħ/2mω) is 15.8 Å. The polaron is bound by 21.9 meV, and its mass is 0.88. By direction and band, the masses run from about 0.080 to 2.5 or more, so one mass stands for them only roughly.", "With so narrow a calculated gap, ε∞ and a light band's mass can be far off, and the polarons' values with them."]}, "run_times": {"this_property": ["r²SCAN+rVV10 finite-difference Γ-point phonons with their ground state (8 atoms, 5×5×5 k-mesh): 31 s on 16 vCPUs (AMD EPYC).", "r²SCAN DFPT permittivity and Born charges with their ground state (8 atoms, 5×5×5 k-mesh, 7×7×7 k-mesh for the density and further k-points of its own for the field's response): 64 s on 16 vCPUs (AMD EPYC).", "r²SCAN+rVV10 single point with band energies (8 atoms, 5×5×5 k-mesh, bands at 49 k-points): 19 s on 4 vCPUs (AMD EPYC).", "Together these used 27 vCPU-minutes."]}}